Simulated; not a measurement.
{"formula": "Ba4YCo3O12", "space_group": "Cm", "property": "band gap", "method": {"name": "HSE06, without phonons or spin–orbit coupling", "program": "dft", "known_error": "In our tests on 44 magnetic insulators of 3d metals, HSE06 missed the measured gap, mostly an edge of absorption, by 0.7 eV on average, and was usually too wide."}, "notes": ["The least direct gap is taken within one spin.", "HSE06 can hold up moments and open a false gap in a compound that is really a metal, as many with one d electron or a mixed valence are.", "Coordinates of k are in the reciprocal axes of the conventional cell.", "The remaining notes are on the crystal's structure and ground state.", "r²SCAN+U can choose the wrong magnetic order, or give one to a crystal that really has none.", "With a U, an order of the d orbitals can distort a crystal far more than it really does."], "values": {"band_gap_eV": 1.64, "gap_type": "indirect", "valence_top_at": "Γ", "conduction_bottom_at": "zone-boundary point k = (0.5, 0.5, 0)", "least_direct_gap_eV": 1.73, "least_direct_gap_at": "zone-boundary point k = (0.5, 0.5, 0)", "sizes_of_the_largest_moments_within_atomic_spheres_μB": {"Co": 1.68, "O": 0.18}}, "structure": {"cell": {"a": 9.969, "b": 5.758, "c": 10.035, "beta": 109.79}, "sites": [["Ba", "2a", 0, 0, 0], ["Ba", "2a", 0.1554, 0, 0.4587], ["Ba", "2a", 0.4137, 0, 0.2347], ["Ba", "2a", 0.5704, 0, 0.7125], ["Y", "2a", 0.2857, 0, 0.8535], ["Co", "2a", 0.6985, 0, 0.0882], ["Co", "2a", 0.7864, 0, 0.349], ["Co", "2a", 0.8696, 0, 0.6114], ["O", "2a", 0.054, 0, 0.7123], ["O", "2a", 0.5067, 0, 0.9852], ["O", "2a", 0.6845, 0, 0.4791], ["O", "2a", 0.8906, 0, 0.2228], ["O", "4b", 0.1727, 0.2833, 0.2257], ["O", "4b", 0.2375, 0.2678, 0.9823], ["O", "4b", 0.3258, 0.2677, 0.7125], ["O", "4b", 0.3982, 0.2831, 0.4755]], "relaxed_in": "r²SCAN+U (U = 2.3 eV on Co)", "starting_structure": "a guess, made by putting other elements into another crystal's structure, and relaxing or resizing it with learned potentials"}, "ground_state": {"method": "r²SCAN+U", "program": "dft", "energy_above_hull_meV_per_atom": 19, "band_gap_eV": 0.4, "magnetic_order": "ferromagnetic"}, "notes_on_the_results": {"notes": ["Both edges belong to the minority spin.", "The remaining notes are on the crystal's structure and ground state.", "The crystal's relaxation began in space group C2/m with 20 atoms in the primitive cell, and didn't keep that symmetry."]}, "run_times": {"this_property": ["HSE06 single point with band energies (20 atoms, 32 k-points, bands at 7 k-points, spin-polarised): 3.7 min on 16 vCPUs (AMD EPYC)."]}}